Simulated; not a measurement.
{"series": "Guests in place of Ni at the (011) twin boundary of NiSi (MnP type)", "what_changes": "the guest", "about": "These values are gathered from the members' own records, and the series may have further members that aren't given here. A pair of members is compared in the methods that have both. The methods disagree on it if two put it in opposite orders, each by more than any stated margin, and it's otherwise too close to tell if one is within that margin. Signs are counted likewise. A percentage is null where the mean size is within the margin. Agreement between methods doesn't show that they're right.", "quantities": [{"quantity": "segregation energy, in eV: the guest's lowest form at the boundary less its lowest in the bulk, so negative where it's bound", "methods_and_checks": [{"for": ["Mg in place of Ni", "Al in place of Ni", "Si in place of Ni", "P in place of Ni", "S in place of Ni", "Cl in place of Ni", "Ti in place of Ni", "Cu in place of Ni", "Zn in place of Ni", "Mo in place of Ni", "Ru in place of Ni", "Sn in place of Ni", "W in place of Ni"], "about": "r²SCAN relaxations, from a learned potential's search, with the other methods as single points on those structures, scaled to their own lattices. They're at 0 K, with one guest in a small periodic cell. A guest is kept to its named sort of site, in the bulk too, though it may prefer another. In our tests on 6 cases in conducting compounds, twice the area moved the lowest segregation energy by 0.03 eV on average (3% of the mean size, and at most 0.05 eV), and the change in the work of separation by 0.02 eV on average (2% of the mean size, and at most 0.03 eV). Harder searches on other potentials found a form over 0.05 eV lower, in the bulk or at the boundary, in 1 of 20 random cases, and on the faces in 1 of 20. The wider cells were of NiAl, RuAl and TiN, the searches were in those, ZrN and TaN, and neither had a silicide or an antisite. Too few measurements could be compared to pass or fail our segregation energies in conducting compounds. Against the only one, a loosely measured free energy in NiAl, r²SCAN bound the guest too strongly, by 438% of the measured size."}, {"for": ["Mn in place of Ni", "Co in place of Ni"], "about": "r²SCAN relaxations, from a learned potential's search, with the other methods as single points on those structures, scaled to their own lattices. They're at 0 K, with one guest in a small periodic cell. A guest is kept to its named sort of site, in the bulk too, though it may prefer another. In our tests on 6 cases in conducting compounds, twice the area moved the lowest segregation energy by 0.03 eV on average (3% of the mean size, and at most 0.05 eV), and the change in the work of separation by 0.02 eV on average (2% of the mean size, and at most 0.03 eV). Harder searches on other potentials found a form over 0.05 eV lower, in the bulk or at the boundary, in 1 of 20 random cases, and on the faces in 1 of 20. The wider cells were of NiAl, RuAl and TiN, the searches were in those, ZrN and TaN, and neither had a silicide or an antisite. Too few measurements could be compared to pass or fail our segregation energies in conducting compounds. Against the only one, a loosely measured free energy in NiAl, r²SCAN bound the guest too strongly, by 438% of the measured size."}], "members": [{"member": "Mg in place of Ni", "r²SCAN": -0.84, "PBEsol": -0.79, "RPBE": -0.72}, {"member": "Al in place of Ni", "r²SCAN": -0.68, "PBEsol": -0.67, "RPBE": -0.58}, {"member": "Si in place of Ni", "r²SCAN": -0.37, "PBEsol": -0.39, "RPBE": -0.31}, {"member": "P in place of Ni", "r²SCAN": -0.43, "PBEsol": -0.42, "RPBE": -0.35}, {"member": "S in place of Ni", "PBEsol": -0.25, "RPBE": -0.25}, {"member": "Cl in place of Ni", "r²SCAN": -0.72, "PBEsol": -0.81, "RPBE": -0.71}, {"member": "Ti in place of Ni", "r²SCAN": -0.38, "RPBE": -0.3}, {"member": "Mn in place of Ni"}, {"member": "Co in place of Ni", "r²SCAN": -0.02, "PBEsol": -0.02, "RPBE": -0.02}, {"member": "Cu in place of Ni", "r²SCAN": -0.3, "PBEsol": -0.27, "RPBE": -0.27}, {"member": "Zn in place of Ni", "r²SCAN": -0.59, "PBEsol": -0.55, "RPBE": -0.53}, {"member": "Mo in place of Ni", "r²SCAN": -0.17, "PBEsol": -0.16, "RPBE": -0.16}, {"member": "Ru in place of Ni", "r²SCAN": -0.07, "RPBE": -0.06}, {"member": "Sn in place of Ni", "r²SCAN": -0.93, "PBEsol": -0.91, "RPBE": -0.82}, {"member": "W in place of Ni", "r²SCAN": -0.16, "PBEsol": -0.15, "RPBE": -0.15}]}, {"quantity": "change in the ideal work of separation, in eV for each guest, when the boundary is parted into two free faces, with the guest in its lowest form on or just under either face", "methods_and_checks": [{"for": ["Mg in place of Ni", "Al in place of Ni", "Si in place of Ni", "P in place of Ni", "S in place of Ni", "Cl in place of Ni", "Ti in place of Ni", "Cu in place of Ni", "Zn in place of Ni", "Mo in place of Ni", "Ru in place of Ni", "Sn in place of Ni", "W in place of Ni"], "about": "r²SCAN relaxations, from a learned potential's search, with the other methods as single points on those structures, scaled to their own lattices. They're at 0 K, with one guest in a small periodic cell. A guest is kept to its named sort of site, in the bulk too, though it may prefer another. In our tests on 6 cases in conducting compounds, twice the area moved the lowest segregation energy by 0.03 eV on average (3% of the mean size, and at most 0.05 eV), and the change in the work of separation by 0.02 eV on average (2% of the mean size, and at most 0.03 eV). Harder searches on other potentials found a form over 0.05 eV lower, in the bulk or at the boundary, in 1 of 20 random cases, and on the faces in 1 of 20. The wider cells were of NiAl, RuAl and TiN, the searches were in those, ZrN and TaN, and neither had a silicide or an antisite. Too few measurements could be compared to pass or fail our changes to cohesion in conducting compounds. r²SCAN had the right sign for 0 of 2 guests that mechanical tests find to strengthen NiAl's boundaries, or for 2 of 2 with the guest left where the cut finds it. No other compound was checked."}, {"for": ["Mn in place of Ni", "Co in place of Ni"], "about": "r²SCAN relaxations, from a learned potential's search, with the other methods as single points on those structures, scaled to their own lattices. They're at 0 K, with one guest in a small periodic cell. A guest is kept to its named sort of site, in the bulk too, though it may prefer another. In our tests on 6 cases in conducting compounds, twice the area moved the lowest segregation energy by 0.03 eV on average (3% of the mean size, and at most 0.05 eV), and the change in the work of separation by 0.02 eV on average (2% of the mean size, and at most 0.03 eV). Harder searches on other potentials found a form over 0.05 eV lower, in the bulk or at the boundary, in 1 of 20 random cases, and on the faces in 1 of 20. The wider cells were of NiAl, RuAl and TiN, the searches were in those, ZrN and TaN, and neither had a silicide or an antisite. Too few measurements could be compared to pass or fail our changes to cohesion in conducting compounds. r²SCAN had the right sign for 0 of 2 guests that mechanical tests find to strengthen NiAl's boundaries, or for 2 of 2 with the guest left where the cut finds it. No other compound was checked."}], "members": [{"member": "Mg in place of Ni", "r²SCAN": -1.56, "PBEsol": -1.63, "RPBE": -1.31}, {"member": "Al in place of Ni", "r²SCAN": -0.75, "PBEsol": -0.86, "RPBE": -0.61}, {"member": "Si in place of Ni", "r²SCAN": -1.32, "PBEsol": -1.35, "RPBE": -1.15}, {"member": "P in place of Ni", "r²SCAN": -2.02, "PBEsol": -1.8, "RPBE": -1.77}, {"member": "S in place of Ni", "r²SCAN": -3.6, "PBEsol": -3.32, "RPBE": -3.34}, {"member": "Cl in place of Ni", "note": "A form on the faces that relaxed about 0.2 eV lower isn't counted, since in it the guest and another defect lie apart.", "r²SCAN": -5.09, "PBEsol": -4.61, "RPBE": -4.77}, {"member": "Ti in place of Ni", "r²SCAN": -0.68, "PBEsol": -0.66, "RPBE": -0.48}, {"member": "Mn in place of Ni"}, {"member": "Co in place of Ni", "r²SCAN": 0.2, "PBEsol": 0.2, "RPBE": 0.19}, {"member": "Cu in place of Ni", "r²SCAN": -0.16, "PBEsol": -0.17, "RPBE": -0.15}, {"member": "Zn in place of Ni", "r²SCAN": -0.67, "PBEsol": -0.75, "RPBE": -0.69}, {"member": "Mo in place of Ni", "r²SCAN": -0.21, "PBEsol": -0.17, "RPBE": -0.03}, {"member": "Ru in place of Ni", "r²SCAN": 0.13, "PBEsol": 0.14, "RPBE": 0.19}, {"member": "Sn in place of Ni", "r²SCAN": -2.95, "PBEsol": -2.93, "RPBE": -2.71}, {"member": "W in place of Ni", "r²SCAN": -0.09, "PBEsol": -0.07, "RPBE": 0.09}]}]}